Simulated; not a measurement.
{"subject": "Diffusion of Cl in place of Al, with one Al vacancy, along the (101)[010] symmetric tilt boundary of CuAl2 (θ phase)", "series": ["Vacancies, alone or with a guest, diffusing along the (101)[010] symmetric tilt boundary of CuAl2 (θ phase), in which the moving element changes", "Diffusion of Cl in place of Al, with one Al vacancy, along grain boundaries of CuAl2 (θ phase), in which the boundary changes"], "method": "Plane-wave PAW r²SCAN, at a cutoff of 450 eV, with no spin–orbit coupling, zero-point energy, tunnelling or entropy. The periodic cell has 168 sites and one defect, 9.8 Å from its images. Its size is fixed, as are the atoms at its second boundary, 13.3 Å away. The perfect crystal's cell has 96 sites, and meshes that are about as dense. A learned potential proposed the defect's forms and the hops between them, some of several atoms at once, within about 4.5 Å of the boundary. An optimiser of ours then relaxed on r²SCAN's forces the forms that might be lowest, and the forms and saddles of the lowest routes, aiming at 0.03 eV/Å, on 4 k-points and with a Gaussian smearing of 0.25 eV. Those runs had no spin. It passed by those of the host's hops that the potential, corrected by the case's DFT results, put about 0.3 eV or more under their route's top. Hops in which atoms pass from site to site in a ring round the cell, or that take an antisite about half its width from the rest of the defect, were left out. Each relaxed hop was traced from end to end, in steps that move no atom by more than about 1 Å, so a short one may have no points but its ends and its top. No frequencies were calculated. Each energy is a single point on 23 k-points, with a search for lower electronic states, extrapolated from a smearing of 0.15 eV. There the program solves a few k-points and interpolates to the rest, and the search's trials take a coarser mesh. The other methods are such single points on r²SCAN's deciding structures, on 23 k-points, scaled to their own volume of CuAl2: PBEsol (390 eV, lengths × 1.0011) and RPBE (390 eV, lengths × 1.0199). Lengths, charges and moments are r²SCAN's. A route is a chain of hops that carries Cl on without end, at least partly along the named direction, and its migration barrier is its highest point over that defect's lowest form. A guest and its vacancy or extra atom travel together, within about half the cell's width, so routes on which they part are left out. Of the host's atoms only Al was sent from site to site, so forms and routes with antisites weren't sought, though any that turned up count. They could raise or lower the barrier. Each migration barrier counts from the lowest state in its own cell, so where the boundary binds the mover it can have a higher one than the crystal and still carry more.", "known_errors": "In random cases without a gap, a second search, twice as hard and on another potential, changed the easiest direction's value by 0.03 eV on average (2% of the mean value), and by over 0.1 eV in 4 of 32, and the other direction's by 0.02 eV on average (1% of the mean value), and by over 0.1 eV in 3 of 32. In tests, mostly of metals' grain boundaries, a new search in a cell of about twice the area changed the easiest direction's value by 0.15 eV on average (8% of the mean value), and by over 0.1 eV in 7 of 12, and the other direction's by 0.13 eV on average (6% of the mean value), and by over 0.1 eV in 3 of 11. One ordered boundary or interface at 0 K isn't a real one, which is more disordered and has many routes. ", "lab_check": "Too few measurements could be compared to pass or fail our migration barriers in conducting compounds. The mean error of r²SCAN was 1.56 eV for 3 loosely measured activation energies of guests in films of TiN (205% of their size, with all of ours too high). Such measurements disagree widely, and a film may have open gaps between its grains.", "clean_boundary": {"method": "r²SCAN", "crystal": "θ phase", "disorientation_deg": 77.37, "energy_J_m2": 0.232, "excess_volume_A": 0.16, "work_of_separation_J_m2": 2.21, "roomiest_hole_radius_A": 1.97, "roomiest_hole_radius_in_the_bulk_A": 1.85, "repeat_in_coincidence_cells": 1, "found_by": "A search of 2,770 trials on interatomic potentials, ranked by the learned PET-MAD, varied the grains' slide, the boundary's number of atoms and its repeat, at the crystal's composition. r²SCAN relaxed the lowest candidates, and this is the lowest of those that ended soundly, or the simplest that ties with it. Another form lies within 3% of its energy."}, "in_the_perfect_crystal": [{"defect": "Cl in place of Al, with one Al vacancy", "searched": {"PET-MAD": {"starts": 122, "forms": 29, "paths": 110}, "r²SCAN": {"forms": 3, "paths": 2}}, "forms": [{"form": "A", "Cl": {"neighbours_A": {"Al": [2.38, 2.38], "Cu": [2.5]}, "next_atom_beyond_those_A": 2.98, "Voronoi_volume_A3": 20.4, "from_the_nearest_Al_site_A": 1.57, "Bader_charge_e": -0.95}, "emptiest_Al_site_before_it_was_emptied": {"neighbours_A": {"Cu": [2.56, 2.56, 2.56, 2.56], "Al": [2.7, 2.85, 2.85, 3.07, 3.07, 3.07, 3.07, 3.19, 3.19, 3.19, 3.19]}, "next_atom_beyond_those_A": 4.24, "Voronoi_volume_A3": 15.6}, "nearest_atom_to_that_site_now_A": 1.58, "Cl_to_that_A": 1.58, "over_the_lowest_form_eV": {"r²SCAN": 0.0}}, {"form": "B", "Cl": {"neighbours_A": {"Al": [2.3, 2.43, 2.67], "Cu": [2.59]}, "next_atom_beyond_those_A": 3.03, "Voronoi_volume_A3": 18.9, "from_the_nearest_Al_site_A": 1.2}, "emptiest_Al_site_before_it_was_emptied": {"neighbours_A": {"Cu": [2.56, 2.56, 2.56, 2.56], "Al": [2.7, 2.85, 2.85, 3.07, 3.07, 3.07, 3.07, 3.19, 3.19, 3.19, 3.19]}, "next_atom_beyond_those_A": 4.24, "Voronoi_volume_A3": 15.6}, "nearest_atom_to_that_site_now_A": 2.57, "Cl_to_that_A": 2.75, "over_the_lowest_form_eV": {"r²SCAN": 0.82}}], "main_hops": [{"hop": 1, "between_forms": ["A", "B"], "atoms_that_move_A": [["Al", 2.72]], "Al_at_the_top": {"neighbours_A": {"Cl": [2.34], "Cu": [2.35, 2.41], "Al": [2.61, 2.61]}, "next_atom_beyond_those_A": 2.98, "Voronoi_volume_A3": 17.4}, "top_over_its_two_ends_eV": {"r²SCAN": [1.22, 0.4]}, "top_over_the_lowest_form_eV": {"r²SCAN": 1.22}}], "lowest_route_in_any_direction": {"hops_in_a_repeat": 8, "repeat_A": 4.8, "highest_hop": 1, "migration_barrier_eV": {"r²SCAN": 1.22, "PBEsol": 1.16, "RPBE": 1.1}}}], "at_the_boundary": [{"defect": "Cl in place of Al, with one Al vacancy", "searched": {"PET-MAD": {"starts": 579, "forms": 174, "paths": 381}, "r²SCAN": {"forms": 13, "paths": 8, "further_tops_looked_at": 12}}, "forms": [{"form": "A", "Cl": {"height_A": 0.0, "neighbours_A": {"Al": [2.38, 2.38]}, "next_atom_beyond_those_A": 2.87, "Voronoi_volume_A3": 21.5, "from_the_nearest_Al_site_A": 0.99}, "emptiest_Al_site_before_it_was_emptied": {"height_A": 0.0, "neighbours_A": {"Cu": [2.4, 2.4, 2.46, 2.64], "Al": [2.68, 2.68, 2.9, 2.9, 2.98]}, "next_atom_beyond_those_A": 3.03, "Voronoi_volume_A3": 14.5}, "nearest_atom_to_that_site_now_A": 0.96, "Cl_to_that_A": 2.59, "host_atoms_well_off_their_sites": 1, "over_the_lowest_form_eV": {"r²SCAN": 0.0}}, {"form": "B", "Cl": {"height_A": 0.04, "neighbours_A": {"Al": [2.29, 2.45], "Cu": [2.53]}, "next_atom_beyond_those_A": 2.96, "Voronoi_volume_A3": 21.7, "from_the_nearest_Al_site_A": 1.6}, "emptiest_Al_site_before_it_was_emptied": {"height_A": 1.57, "neighbours_A": {"Cu": [2.56, 2.58, 2.58, 2.59], "Al": [2.9, 2.9, 2.96, 2.99, 3.03, 3.08, 3.09, 3.14, 3.19, 3.25, 3.25]}, "next_atom_beyond_those_A": 4.18, "Voronoi_volume_A3": 16.3}, "nearest_atom_to_that_site_now_A": 1.67, "Cl_to_that_A": 1.67, "over_the_lowest_form_eV": {"r²SCAN": 0.84}}, {"form": "C", "Cl": {"height_A": 0.31, "neighbours_A": {"Al": [2.34, 2.44, 2.64], "Cu": [2.62]}, "next_atom_beyond_those_A": 3.09, "Voronoi_volume_A3": 20.3, "from_the_nearest_Al_site_A": 1.31}, "emptiest_Al_site_before_it_was_emptied": {"height_A": 0.0, "neighbours_A": {"Cu": [2.48, 2.53, 2.72, 2.72], "Al": [2.96, 2.96, 2.98, 2.99, 2.99, 3.05]}, "next_atom_beyond_those_A": 3.19, "Voronoi_volume_A3": 17.3}, "nearest_atom_to_that_site_now_A": 2.49, "Cl_to_that_A": 2.78, "over_the_lowest_form_eV": {"r²SCAN": 1.31}}, {"form": "D", "Cl": {"height_A": 0.14, "neighbours_A": {"Cu": [2.26, 2.54, 2.78, 2.93], "Al": [2.51, 2.93]}, "next_atom_beyond_those_A": 3.44, "Voronoi_volume_A3": 21.5, "from_the_nearest_Al_site_A": 0.98}, "emptiest_Al_site_before_it_was_emptied": {"height_A": 1.57, "neighbours_A": {"Cu": [2.56, 2.58, 2.58, 2.59], "Al": [2.9, 2.9, 2.96, 2.99, 3.03, 3.08, 3.09, 3.14, 3.19, 3.25, 3.25]}, "next_atom_beyond_those_A": 4.18, "Voronoi_volume_A3": 16.3}, "nearest_atom_to_that_site_now_A": 2.14, "Cl_to_that_A": 2.14, "over_the_lowest_form_eV": {"r²SCAN": 1.39}}], "main_hops": [{"hop": 1, "between_forms": ["C", "D"], "atoms_that_move_A": [["Cl", 1.8]], "Cl_at_the_top": {"height_A": 0.47, "neighbours_A": {"Cu": [2.3], "Al": [2.34]}, "next_atom_beyond_those_A": 2.73, "Voronoi_volume_A3": 21.6}, "top_over_its_two_ends_eV": {"r²SCAN": [0.17, 0.09]}, "top_over_the_lowest_form_eV": {"r²SCAN": 1.48}}, {"hop": 2, "between_forms": ["one that isn't listed", "one that isn't listed"], "atoms_that_move_A": [["Al", 3.27]], "Al_at_the_top": {"height_A": 1.86, "neighbours_A": {"Cl": [2.28], "Cu": [2.41, 2.79], "Al": [2.6, 2.74, 2.78]}, "next_atom_beyond_those_A": 3.19, "Voronoi_volume_A3": 18.6}, "top_over_the_lowest_form_eV": {"r²SCAN": 1.68}}, {"hop": 3, "between_forms": ["one that isn't listed", "B"], "atoms_that_move_A": [["Al", 3.59], ["Al", 0.99]], "Al_at_the_top": {"height_A": 1.58, "neighbours_A": {"Cl": [2.21], "Al": [2.54, 2.65, 2.79], "Cu": [2.63, 2.71]}, "next_atom_beyond_those_A": 3.06, "Voronoi_volume_A3": 17.2}, "top_over_the_lowest_form_eV": {"r²SCAN": 1.75}}, {"hop": 4, "between_forms": ["C", "B"], "atoms_that_move_A": [["Al", 2.7]], "Al_at_the_top": {"height_A": 1.26, "neighbours_A": {"Cu": [2.34, 2.43], "Cl": [2.46], "Al": [2.63, 2.63]}, "next_atom_beyond_those_A": 2.93, "Voronoi_volume_A3": 17.7}, "top_over_its_two_ends_eV": {"r²SCAN": [0.45, 0.93]}, "top_over_the_lowest_form_eV": {"r²SCAN": 1.76}}], "lowest_route_along_[010]": {"hops_in_a_repeat": 6, "repeat_A": {"[010]": 3.0, "[-101]": 3.84}, "highest_hop": 4, "migration_barrier_eV": {"r²SCAN": 1.76, "PBEsol": 1.94, "RPBE": 1.63}}, "lowest_route_along_[-101]": {"hops_in_a_repeat": 6, "repeat_A": {"[010]": 3.0, "[-101]": 3.84}, "highest_hop": 4, "migration_barrier_eV": {"r²SCAN": 1.76, "PBEsol": 1.94, "RPBE": 1.63}}}], "result": {"in the perfect crystal": {"migration_barrier_eV": {"r²SCAN": 1.22, "PBEsol": 1.16, "RPBE": 1.1}}, "along [010]": {"migration_barrier_eV": {"r²SCAN": 1.76, "PBEsol": 1.94, "RPBE": 1.63}}, "along [-101]": {"migration_barrier_eV": {"r²SCAN": 1.76, "PBEsol": 1.94, "RPBE": 1.63}}, "segregation_energy_eV_negative_if_bound": {"r²SCAN": -1.05, "PBEsol": -1.02, "RPBE": -0.98}, "easiest_top_over_the_lowest_state_in_the_perfect_crystal_eV": {"r²SCAN": 0.71, "PBEsol": 0.93, "RPBE": 0.65}, "easiest_direction_less_the_perfect_crystal_eV": {"r²SCAN": 0.54, "PBEsol": 0.78, "RPBE": 0.52}, "agreement": "The methods agree on the sign. In r²SCAN, PBEsol and RPBE the migration barrier is higher along the boundary. They span 0.26 eV, or 33% of the largest.", "with_the_segregation_energy_counted": {"about": "That difference plus the segregation energy is the change in the activation energy of the flux that this defect carries, while it's dilute and in equilibrium with the perfect crystal. A strongly bound one soon fills its sites, and then gains less. Another defect may carry more.", "easiest_direction_less_the_perfect_crystal_eV": {"r²SCAN": -0.51, "PBEsol": -0.23, "RPBE": -0.45}, "agreement": "The methods agree on the sign. In r²SCAN, PBEsol and RPBE that flux has a lower activation energy along the boundary. They span 0.28 eV, or 55% of the largest."}, "log10_rates": {"about": "The common logarithm of (kT/h) exp(−E/kT), per second, with that migration barrier as E. The prefactor is assumed, and entropies and correlation are left out, so it may be off by a few powers of ten. It's for a defect that is already there.", "at_100_C": {"easiest direction": {"r²SCAN": -10.9, "PBEsol": -13.3, "RPBE": -9.1, "spread": 4.2}, "perfect crystal": {"r²SCAN": -3.6, "PBEsol": -2.8, "RPBE": -2.0, "spread": 1.6}}, "at_400_C": {"easiest direction": {"r²SCAN": -0.0, "PBEsol": -1.4, "RPBE": 0.9, "spread": 2.3}, "perfect crystal": {"r²SCAN": 4.0, "PBEsol": 4.5, "RPBE": 4.9, "spread": 0.9}}}}, "structures": {"of": "Cl in place of Al, with one Al vacancy, at the boundary, relaxed in r²SCAN", "cell_A": [[9.0021, -3.8423, 0.0], [6.0014, 7.6847, 0.0], [0.0, 0.0, 26.5595]], "boundary_at_z_A": 13.28, "symbols": "Cu Cu Cu Cu Cu Cu Cu Cu Cu Cu Cu Cu Al Al Al Al Al Al Al Al Al Al Al Al Al Al Al Al Cu Cu Cu Cu Cu Cu Cu Cu Cu Cu Cu Cu Cu Cu Cu Cu Cu Cu Cu Cu Cu Cu Cu Cu Cu Cu Cu Cu Cu Cu Cu Cu Cu Cu Cu Cu Cu Cu Cu Cu Cu Cu Cu Cu Al Al Al Al Al Al Al Al Al Al Al Al Al Al Al Al Al Al Al Al Al Al Al Al Al Al Al Al Al Al Al Al Al Al Al Al Al Al Al Al Al Al Al Al Al Al Al Al Al Al Al Al Al Al Al Al Al Al Al Al Al Al Al Al Al Al Al Al Al Al Al Al Al Al Al Al Al Al Al Al Al Al Al Al Al Al Al Al Al Al Al Al Al Al Cl", "lowest_form_A": [[0.04, 6.2, 0.0], [-0.03, 0.06, 1.96], [-0.03, 0.06, 24.6], [6.04, 6.2, 0.0], [5.97, 0.06, 1.96], [5.97, 0.06, 24.6], [3.04, 10.04, 0.0], [2.97, 3.9, 1.96], [2.97, 3.9, 24.6], [9.04, 10.04, 0.0], [8.97, 3.9, 1.96], [8.97, 3.9, 24.6], [1.08, 3.94, 0.0], [-2.0, 4.81, 0.0], [-0.94, 2.45, 1.57], [-0.94, 2.45, 24.99], [7.08, 3.94, 0.0], [4.01, 4.81, 0.0], [5.07, 2.45, 1.57], [5.07, 2.45, 24.99], [4.08, 7.78, 0.0], [1.0, 8.65, 0.0], [2.07, 6.29, 1.57], [2.07, 6.29, 24.99], [10.08, 7.78, 0.0], [7.01, 8.65, 0.0], [8.07, 6.29, 1.57], [8.07, 6.29, 24.99], [0.0, 1.59, 3.81], [0.01, 3.09, 5.7], [0.02, 4.6, 7.56], [0.01, 6.09, 9.46], [0.02, 7.71, 11.31], [-0.08, 1.42, 13.28], [0.02, 7.7, 15.26], [0.01, 6.09, 17.11], [0.02, 4.6, 19.0], [0.01, 3.09, 20.87], [0.0, 1.59, 22.75], [6.0, 1.59, 3.81], [5.99, 3.08, 5.68], [6.0, 4.58, 7.55], [5.98, 6.1, 9.39], [6.0, 7.64, 11.25], [6.06, 1.54, 13.28], [6.0, 7.64, 15.32], [5.98, 6.1, 17.18], [6.0, 4.58, 19.02], [5.99, 3.08, 20.88], [6.0, 1.58, 22.75], [2.99, 5.43, 3.8], [3.0, 6.92, 5.68], [3.0, 8.43, 7.54], [3.04, 9.94, 9.4], [3.06, 11.48, 11.31], [3.03, 5.49, 13.28], [3.06, 11.48, 15.25], [3.04, 9.94, 17.16], [3.0, 8.42, 19.02], [3.0, 6.92, 20.88], [2.99, 5.43, 22.76], [9.0, 5.44, 3.81], [9.01, 6.93, 5.7], [9.01, 8.45, 7.58], [9.01, 9.93, 9.53], [9.02, 11.48, 11.41], [1.32, 3.55, 13.28], [9.02, 11.48, 15.15], [9.0, 9.93, 17.04], [9.0, 8.45, 18.97], [9.01, 6.94, 20.86], [9.0, 5.44, 22.75], [-0.9, 5.43, 2.36], [0.96, 3.92, 3.5], [-2.04, 3.09, 4.17], [-0.96, 5.43, 5.36], [2.06, 4.58, 6.04], [-2.03, 3.1, 7.21], [0.99, 2.27, 7.92], [2.05, 4.59, 9.14], [-0.92, 3.73, 9.75], [0.94, 2.3, 11.06], [1.01, 5.42, 11.68], [-1.09, 3.74, 13.28], [1.01, 5.41, 14.89], [0.94, 2.3, 15.5], [-0.92, 3.72, 16.82], [2.05, 4.59, 17.42], [0.99, 2.26, 18.64], [-2.03, 3.09, 19.35], [2.06, 4.58, 20.52], [-0.96, 5.43, 21.2], [-2.03, 3.08, 22.4], [0.96, 3.92, 23.07], [-0.9, 5.43, 24.2], [5.1, 5.43, 2.37], [6.97, 3.92, 3.5], [3.95, 3.08, 4.17], [5.04, 5.43, 5.35], [8.04, 4.58, 6.02], [3.96, 3.08, 7.26], [6.97, 2.24, 7.89], [8.06, 4.59, 9.03], [5.04, 3.77, 9.79], [6.96, 2.26, 10.91], [6.93, 5.24, 11.52], [4.84, 3.73, 13.27], [7.82, 3.28, 13.28], [6.96, 5.27, 15.04], [6.96, 2.26, 15.65], [5.04, 3.77, 16.77], [8.06, 4.59, 17.53], [6.97, 2.24, 18.68], [3.96, 3.08, 19.3], [8.04, 4.59, 20.54], [5.04, 5.43, 21.22], [3.95, 3.08, 22.39], [6.96, 3.92, 23.07], [5.1, 5.43, 24.2], [2.1, 9.28, 2.36], [3.96, 7.77, 3.49], [0.95, 6.93, 4.17], [2.05, 9.28, 5.35], [5.05, 8.43, 6.02], [0.96, 6.93, 7.22], [3.94, 6.07, 7.89], [5.07, 8.44, 9.03], [2.05, 7.61, 9.75], [3.92, 6.11, 10.94], [3.99, 9.08, 11.6], [1.7, 7.72, 13.3], [5.26, 6.6, 13.28], [3.98, 9.06, 14.96], [3.93, 6.11, 15.63], [2.05, 7.61, 16.81], [5.06, 8.44, 17.53], [3.94, 6.07, 18.68], [0.96, 6.93, 19.34], [5.05, 8.43, 20.54], [2.05, 9.28, 21.21], [0.95, 6.93, 22.39], [3.97, 7.77, 23.07], [2.1, 9.27, 24.2], [8.1, 9.27, 2.36], [9.96, 7.77, 3.5], [6.96, 6.93, 4.18], [8.05, 9.28, 5.37], [11.05, 8.43, 6.04], [6.96, 6.94, 7.21], [9.98, 6.1, 7.89], [11.06, 8.43, 9.09], [8.03, 7.59, 9.77], [10.0, 6.08, 10.83], [10.11, 9.21, 11.65], [11.21, 6.56, 13.28], [10.11, 9.21, 14.91], [10.0, 6.08, 15.72], [8.03, 7.59, 16.79], [11.05, 8.43, 17.47], [9.97, 6.1, 18.67], [6.97, 6.94, 19.35], [11.04, 8.44, 20.52], [8.04, 9.28, 21.18], [6.96, 6.93, 22.38], [9.96, 7.77, 23.06], [8.1, 9.27, 24.2], [8.78, 8.09, 13.28]], "top_of_the_easiest_route_A": [[0.04, 6.2, 0.0], [-0.03, 0.06, 1.96], [-0.03, 0.06, 24.6], [6.04, 6.2, 0.0], [5.97, 0.06, 1.96], [5.97, 0.06, 24.6], [3.04, 10.04, 0.0], [2.97, 3.9, 1.96], [2.97, 3.9, 24.6], [9.04, 10.04, 0.0], [8.97, 3.9, 1.96], [8.97, 3.9, 24.6], [1.08, 3.94, 0.0], [-2.0, 4.81, 0.0], [-0.94, 2.45, 1.57], [-0.94, 2.45, 24.99], [7.08, 3.94, 0.0], [4.01, 4.81, 0.0], [5.07, 2.45, 1.57], [5.07, 2.45, 24.99], [4.08, 7.78, 0.0], [1.0, 8.65, 0.0], [2.07, 6.29, 1.57], [2.07, 6.29, 24.99], [10.08, 7.78, 0.0], [7.01, 8.65, 0.0], [8.07, 6.29, 1.57], [8.07, 6.29, 24.99], [-0.0, 1.59, 3.81], [0.01, 3.08, 5.7], [0.02, 4.59, 7.57], [-0.02, 6.11, 9.43], [-0.09, 7.71, 11.23], [0.09, 1.54, 13.29], [-0.14, 7.75, 15.33], [0.01, 6.11, 17.07], [0.02, 4.62, 18.98], [0.01, 3.1, 20.87], [-0.0, 1.6, 22.76], [6.0, 1.59, 3.8], [6.01, 3.08, 5.68], [5.99, 4.6, 7.55], [5.99, 6.08, 9.48], [6.01, 7.59, 11.39], [6.0, 1.42, 13.29], [6.0, 7.6, 15.17], [6.01, 6.12, 17.12], [6.0, 4.61, 18.99], [6.01, 3.1, 20.88], [6.0, 1.6, 22.76], [3.0, 5.43, 3.8], [3.0, 6.91, 5.68], [3.01, 8.4, 7.56], [3.0, 9.91, 9.42], [3.04, 11.42, 11.37], [3.27, 5.22, 13.24], [3.02, 11.41, 15.2], [3.0, 9.96, 17.17], [3.02, 8.44, 19.03], [3.0, 6.93, 20.88], [3.0, 5.44, 22.76], [9.0, 5.43, 3.81], [9.01, 6.92, 5.68], [9.03, 8.41, 7.56], [9.05, 9.89, 9.43], [9.21, 11.35, 11.32], [9.04, 5.29, 13.28], [9.11, 11.45, 15.24], [9.04, 9.94, 17.12], [9.03, 8.45, 19.01], [9.01, 6.94, 20.88], [9.0, 5.44, 22.76], [-0.9, 5.43, 2.37], [0.97, 3.92, 3.5], [-2.05, 3.08, 4.17], [-0.95, 5.43, 5.35], [2.05, 4.58, 6.03], [-2.02, 3.07, 7.22], [1.0, 2.24, 7.88], [2.0, 4.58, 9.25], [-0.92, 3.76, 9.74], [1.02, 2.24, 10.91], [-1.23, 3.61, 13.33], [2.28, 2.64, 13.28], [0.99, 2.28, 15.64], [-0.93, 3.76, 16.82], [2.02, 4.6, 17.36], [1.01, 2.28, 18.68], [-2.02, 3.11, 19.36], [2.05, 4.6, 20.52], [-0.96, 5.44, 21.2], [-2.04, 3.1, 22.39], [0.97, 3.93, 23.06], [-0.9, 5.43, 24.2], [5.1, 5.43, 2.36], [6.97, 3.92, 3.49], [3.96, 3.08, 4.17], [5.04, 5.43, 5.36], [8.05, 4.58, 6.03], [3.96, 3.08, 7.22], [6.96, 2.25, 7.88], [8.03, 4.62, 9.03], [5.1, 3.7, 9.71], [6.93, 2.2, 10.91], [6.93, 5.31, 11.72], [5.02, 3.61, 13.37], [7.76, 3.16, 13.28], [6.9, 5.32, 14.85], [6.92, 2.21, 15.64], [5.08, 3.72, 16.81], [8.05, 4.65, 17.52], [6.98, 2.27, 18.67], [3.97, 3.1, 19.34], [8.05, 4.6, 20.53], [5.05, 5.44, 21.2], [3.97, 3.1, 22.39], [6.96, 3.94, 23.07], [5.1, 5.43, 24.2], [2.1, 9.27, 2.36], [3.97, 7.76, 3.5], [0.96, 6.92, 4.17], [2.05, 9.26, 5.35], [5.06, 8.4, 6.02], [0.95, 6.92, 7.22], [3.92, 6.04, 7.91], [5.09, 8.4, 9.02], [2.01, 7.56, 9.76], [3.94, 6.01, 10.93], [4.34, 9.37, 11.43], [1.69, 6.53, 14.54], [4.16, 7.46, 13.26], [4.26, 9.3, 15.16], [4.01, 6.07, 15.68], [2.04, 7.65, 16.89], [5.1, 8.44, 17.57], [3.94, 6.07, 18.67], [0.95, 6.94, 19.34], [5.06, 8.43, 20.55], [2.05, 9.28, 21.22], [0.96, 6.93, 22.4], [3.96, 7.77, 23.07], [2.1, 9.28, 24.2], [8.1, 9.28, 2.36], [9.97, 7.77, 3.49], [6.96, 6.93, 4.17], [8.05, 9.27, 5.35], [11.07, 8.42, 6.03], [6.98, 6.92, 7.24], [9.98, 6.07, 7.88], [11.08, 8.4, 9.09], [8.03, 7.58, 9.78], [9.93, 6.11, 10.98], [10.0, 8.94, 11.67], [7.93, 7.53, 13.32], [11.37, 5.97, 13.28], [10.0, 9.01, 14.93], [9.89, 6.17, 15.61], [8.02, 7.64, 16.79], [11.08, 8.44, 17.48], [9.98, 6.11, 18.69], [6.98, 6.94, 19.34], [11.06, 8.45, 20.54], [8.05, 9.28, 21.21], [6.96, 6.94, 22.39], [9.97, 7.77, 23.07], [8.1, 9.27, 24.2], [0.53, 5.04, 12.95]]}, "run_times": ["search for forms and paths on the learned potential PET-MAD, 2 runs (167 atoms): 4 to 4,036 s each on 16 vCPUs (AMD EPYC).", "r²SCAN relaxations of forms, paths and saddles in the DFT code, 15 runs (167 atoms): 9 to 80 s each on one H100.", "force constants on the learned potential PET-MAD, from which DFT's optimiser starts, 8 runs (167 atoms): 63 to 269 s each on 8 vCPUs (AMD EPYC, Intel Xeon).", "search for forms and paths on the learned potential PET-MAD, 18 runs (95 to 167 atoms): 3 to 613 s each on 8 vCPUs (AMD EPYC, Intel Xeon).", "r²SCAN single point, with a search for lower electronic states, in the DFT code, 8 runs (167 atoms): 30 to 43 s each on one H100.", "PBEsol stresses of the perfect crystal, for its lattice, in the DFT code (6 atoms): 51 s on 16 vCPUs (AMD EPYC).", "PBEsol single point, with a search for lower electronic states, in the DFT code, 4 runs (167 to 168 atoms): 20 to 26 s each on one H100.", "RPBE stresses of the perfect crystal, for its lattice, in the DFT code (6 atoms): 49 s on 16 vCPUs (AMD EPYC).", "RPBE single point, with a search for lower electronic states, in the DFT code, 4 runs (167 to 168 atoms): 19 to 21 s each on one H100.", "r²SCAN single point, with a search for lower electronic states, in the DFT code (168 atoms): 33 s on one H200.", "r²SCAN relaxations of forms, paths and saddles in the DFT code, 5 runs (95 atoms): 151 to 542 s each on 8 vCPUs (AMD EPYC 9755).", "r²SCAN single point, with a search for lower electronic states, in the DFT code, 4 runs (95 to 96 atoms): 247 to 498 s each on 8 vCPUs (AMD EPYC, AMD EPYC 9755).", "PBEsol single point, with a search for lower electronic states, in the DFT code, 3 runs (95 to 96 atoms): 148 to 193 s each on 8 vCPUs (AMD EPYC, AMD EPYC 9755).", "RPBE single point, with a search for lower electronic states, in the DFT code, 3 runs (95 to 96 atoms): 126 to 198 s each on 8 vCPUs (AMD EPYC, AMD EPYC 9755)."]}